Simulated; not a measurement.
{"formula": "Ca4Hf4O11", "space_group": "Pm", "property": "infrared spectrum", "method": {"name": "r²SCAN, from the harmonic vibrations at Γ and the Born charges", "program": "dft", "known_error": "In our tests of r²SCAN on 200 measured infrared and Raman lines of 41 crystals, half of the frequencies were within 1.6% and nine in ten within 7%, soft ones worst, but no intensity was compared with a measurement."}, "notes": ["By symmetry, the optical modes are 30A′ + 24A″, seen in both Raman and infrared spectra.", "Only a few kinds of bond are examined in naming a mode's motion, so it may also stretch others.", "The lines are at their harmonic, transverse frequencies. Stability away from Γ wasn't calculated. Intensities are areas, averaged over directions and for a mole of the formula as it's written. A relative one has the largest as 100. Brackets give the direction of the field that is absorbed. Only the main shares of the kinetic energy are given.", "The values leave out spin–orbit coupling."], "values": {"infrared_active_lines": 54, "strongest_line_cm-1": 247, "its_intensity_km_per_mol": 3292, "total_intensity_km_per_mol": 23423, "highest_polar_longitudinal_frequency_cm-1": 791, "lines": [{"frequency_cm-1": 80, "symmetry": "A″ (∥ b)", "relative_intensity": 6, "raman_active": true, "kinetic_energy": "Hf 67%, O 27%"}, {"frequency_cm-1": 84, "symmetry": "A″ (∥ b)", "relative_intensity": 5, "raman_active": true, "kinetic_energy": "Hf 74%, O 21%"}, {"frequency_cm-1": 106, "symmetry": "A′ (⊥ b)", "relative_intensity": 7, "raman_active": true, "kinetic_energy": "Hf 49%, Ca 40%"}, {"frequency_cm-1": 109, "symmetry": "A′ (⊥ b)", "relative_intensity": 5, "raman_active": true, "kinetic_energy": "Hf 43%, Ca 39%, O 18%"}, {"frequency_cm-1": 112, "symmetry": "A″ (∥ b)", "relative_intensity": 0, "raman_active": true, "kinetic_energy": "Hf 97%"}, {"frequency_cm-1": 122, "symmetry": "A′ (⊥ b)", "relative_intensity": 2, "raman_active": true, "kinetic_energy": "O 41%, Ca 30%, Hf 29%"}, {"frequency_cm-1": 126, "symmetry": "A″ (∥ b)", "relative_intensity": 23, "raman_active": true, "kinetic_energy": "Ca 38%, Hf 35%, O 27%"}, {"frequency_cm-1": 139, "symmetry": "A′ (⊥ b)", "relative_intensity": 9, "raman_active": true, "kinetic_energy": "Hf 41%, O 38%, Ca 21%"}, {"frequency_cm-1": 155, "symmetry": "A″ (∥ b)", "relative_intensity": 0, "raman_active": true, "kinetic_energy": "Ca 72%, O 25%"}, {"frequency_cm-1": 163, "symmetry": "A″ (∥ b)", "relative_intensity": 5, "raman_active": true, "kinetic_energy": "O 65%, Ca 21%"}, {"frequency_cm-1": 164, "symmetry": "A″ (∥ b)", "relative_intensity": 0, "raman_active": true, "kinetic_energy": "Ca 65%, O 26%"}, {"frequency_cm-1": 164, "symmetry": "A′ (⊥ b)", "relative_intensity": 23, "raman_active": true, "kinetic_energy": "Ca 53%, O 30%, Hf 17%"}, {"frequency_cm-1": 169, "symmetry": "A′ (⊥ b)", "relative_intensity": 4, "raman_active": true, "kinetic_energy": "Ca 55%, Hf 30%, O 15%"}, {"frequency_cm-1": 175, "symmetry": "A′ (⊥ b)", "relative_intensity": 15, "raman_active": true, "kinetic_energy": "Hf 52%, Ca 34%"}, {"frequency_cm-1": 181, "symmetry": "A″ (∥ b)", "relative_intensity": 25, "raman_active": true, "kinetic_energy": "Hf 59%, O 40%"}, {"frequency_cm-1": 181, "symmetry": "A′ (⊥ b)", "relative_intensity": 11, "raman_active": true, "kinetic_energy": "Ca 71%, O 15%"}, {"frequency_cm-1": 189, "symmetry": "A″ (∥ b)", "relative_intensity": 8, "raman_active": true, "kinetic_energy": "O 56%, Hf 33%"}, {"frequency_cm-1": 192, "symmetry": "A′ (⊥ b)", "relative_intensity": 1, "raman_active": true, "kinetic_energy": "Ca 70%, Hf 22%"}, {"frequency_cm-1": 205, "symmetry": "A′ (⊥ b)", "relative_intensity": 2, "raman_active": true, "kinetic_energy": "O 57%, Ca 42%"}, {"frequency_cm-1": 206, "symmetry": "A″ (∥ b)", "relative_intensity": 0, "raman_active": true, "kinetic_energy": "Hf 64%, O 29%"}, {"frequency_cm-1": 226, "symmetry": "A″ (∥ b)", "relative_intensity": 0, "raman_active": true, "kinetic_energy": "Ca 68%, O 31%"}, {"frequency_cm-1": 229, "symmetry": "A′ (⊥ b)", "relative_intensity": 15, "raman_active": true, "kinetic_energy": "O 47%, Ca 38%"}, {"frequency_cm-1": 234, "symmetry": "A′ (⊥ b)", "relative_intensity": 20, "raman_active": true, "kinetic_energy": "O 46%, Ca 36%, Hf 18%"}, {"frequency_cm-1": 243, "symmetry": "A″ (∥ b)", "relative_intensity": 7, "raman_active": true, "kinetic_energy": "Hf 43%, Ca 34%, O 23%"}, {"frequency_cm-1": 247, "symmetry": "A′ (⊥ b)", "relative_intensity": 100, "raman_active": true, "kinetic_energy": "O 60%, Hf 23%, Ca 17%"}, {"frequency_cm-1": 249, "symmetry": "A′ (⊥ b)", "relative_intensity": 19, "raman_active": true, "kinetic_energy": "O 57%, Ca 43%"}, {"frequency_cm-1": 251, "symmetry": "A′ (⊥ b)", "relative_intensity": 3, "raman_active": true, "kinetic_energy": "O 50%, Ca 39%"}, {"frequency_cm-1": 261, "symmetry": "A′ (⊥ b)", "relative_intensity": 3, "raman_active": true, "kinetic_energy": "Ca 43%, O 41%, Hf 16%"}, {"frequency_cm-1": 287, "symmetry": "A′ (⊥ b)", "relative_intensity": 2, "raman_active": true, "kinetic_energy": "Ca 55%, Hf 25%, O 20%"}, {"frequency_cm-1": 294, "symmetry": "A″ (∥ b)", "relative_intensity": 1, "raman_active": true, "kinetic_energy": "O 73%, Ca 20%"}, {"frequency_cm-1": 313, "symmetry": "A′ (⊥ b)", "relative_intensity": 17, "raman_active": true, "kinetic_energy": "O 68%, Hf 17%, Ca 15%"}, {"frequency_cm-1": 315, "symmetry": "A″ (∥ b)", "relative_intensity": 62, "raman_active": true, "kinetic_energy": "O 80%"}, {"frequency_cm-1": 318, "symmetry": "A″ (∥ b)", "relative_intensity": 0, "raman_active": true, "kinetic_energy": "O 82%"}, {"frequency_cm-1": 332, "symmetry": "A′ (⊥ b)", "relative_intensity": 51, "raman_active": true, "kinetic_energy": "O 89%"}, {"frequency_cm-1": 344, "symmetry": "A′ (⊥ b)", "relative_intensity": 25, "raman_active": true, "kinetic_energy": "O 84%"}, {"frequency_cm-1": 355, "symmetry": "A″ (∥ b)", "relative_intensity": 4, "raman_active": true, "kinetic_energy": "O 82%, Ca 18%"}, {"frequency_cm-1": 363, "symmetry": "A′ (⊥ b)", "relative_intensity": 2, "raman_active": true, "kinetic_energy": "O 95%"}, {"frequency_cm-1": 375, "symmetry": "A′ (⊥ b)", "relative_intensity": 5, "raman_active": true, "kinetic_energy": "O 91%"}, {"frequency_cm-1": 408, "symmetry": "A′ (⊥ b)", "relative_intensity": 4, "raman_active": true, "kinetic_energy": "O 93%"}, {"frequency_cm-1": 416, "symmetry": "A′ (⊥ b)", "relative_intensity": 4, "raman_active": true, "kinetic_energy": "O 96%"}, {"frequency_cm-1": 435, "symmetry": "A″ (∥ b)", "relative_intensity": 0, "raman_active": true, "kinetic_energy": "O 100%"}, {"frequency_cm-1": 452, "symmetry": "A′ (⊥ b)", "relative_intensity": 9, "raman_active": true, "kinetic_energy": "O 87%"}, {"frequency_cm-1": 468, "symmetry": "A′ (⊥ b)", "relative_intensity": 1, "raman_active": true, "kinetic_energy": "O 99%"}, {"frequency_cm-1": 488, "symmetry": "A″ (∥ b)", "relative_intensity": 0, "raman_active": true, "kinetic_energy": "O 99%", "motion": "stretches Hf–O"}, {"frequency_cm-1": 493, "symmetry": "A″ (∥ b)", "relative_intensity": 1, "raman_active": true, "kinetic_energy": "O 99%", "motion": "stretches Hf–O"}, {"frequency_cm-1": 509, "symmetry": "A′ (⊥ b)", "relative_intensity": 74, "raman_active": true, "kinetic_energy": "O 99%", "motion": "stretches Hf–O"}, {"frequency_cm-1": 520, "symmetry": "A″ (∥ b)", "relative_intensity": 3, "raman_active": true, "kinetic_energy": "O 99%", "motion": "stretches Hf–O"}, {"frequency_cm-1": 526, "symmetry": "A″ (∥ b)", "relative_intensity": 59, "raman_active": true, "kinetic_energy": "O 99%", "motion": "stretches Hf–O"}, {"frequency_cm-1": 531, "symmetry": "A′ (⊥ b)", "relative_intensity": 59, "raman_active": true, "kinetic_energy": "O 99%", "motion": "stretches Hf–O"}, {"frequency_cm-1": 589, "symmetry": "A″ (∥ b)", "relative_intensity": 0, "raman_active": true, "kinetic_energy": "O 100%", "motion": "stretches Hf–O"}, {"frequency_cm-1": 592, "symmetry": "A′ (⊥ b)", "relative_intensity": 0, "raman_active": true, "kinetic_energy": "O 100%", "motion": "stretches Hf–O"}, {"frequency_cm-1": 668, "symmetry": "A″ (∥ b)", "relative_intensity": 7, "raman_active": true, "kinetic_energy": "O 98%", "motion": "stretches Hf–O"}, {"frequency_cm-1": 771, "symmetry": "A′ (⊥ b)", "relative_intensity": 0, "raman_active": true, "kinetic_energy": "O 100%", "motion": "stretches Hf–O"}, {"frequency_cm-1": 790, "symmetry": "A″ (∥ b)", "relative_intensity": 0, "raman_active": true, "kinetic_energy": "O 100%", "motion": "stretches Hf–O"}]}, "structure": {"cell": {"a": 5.575, "b": 7.962, "c": 5.728, "beta": 89.97}, "sites": [["Ca", "1a", 0, 0, 0], ["Ca", "1a", 0.4799, 0, 0.4953], ["Ca", "1b", 0.4967, 0.5, 0.5778], ["Ca", "1b", 0.9656, 0.5, 0.0968], ["Hf", "2c", 0.4896, 0.2503, 0.0442], ["Hf", "2c", 0.989, 0.2503, 0.547], ["O", "1a", 0.5932, 0, 0.0866], ["O", "1a", 0.8892, 0, 0.5868], ["O", "1b", 0.0859, 0.5, 0.5077], ["O", "2c", 0.1902, 0.1968, 0.2475], ["O", "2c", 0.293, 0.1988, 0.7482], ["O", "2c", 0.69, 0.2998, 0.344], ["O", "2c", 0.789, 0.3025, 0.8454]], "relaxed_in": "r²SCAN", "starting_structure": "a calculated one from the Open Quantum Materials Database"}, "ground_state": {"method": "r²SCAN", "program": "dft", "energy_above_hull_meV_per_atom": 68, "magnetic_order": "none"}, "notes_on_the_results": {"notes": ["The Born charges, as means over directions and each element's atoms, are 2.42 for Ca, 5.41 for Hf and −2.84 for O. A line's dipole needn't follow from the mean Born charges, since their principal values run from 1.99 to 3.07 for Ca and from −5.92 to −1.73 for O.", "The remaining notes are on the crystal's structure and ground state.", "At its size, the gap in r²SCAN is typically 20 to 40% too narrow, by our tests, and can be under half the real one."]}, "run_times": {"this_property": ["r²SCAN DFPT Γ-point phonons, permittivity and Born charges with their ground state (19 atoms, 96 k-points, further k-points of its own for the field's response): 16 s on one H100 GPU."]}}